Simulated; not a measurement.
{"film": "amorphous In–Ga–Zn oxide (In:Ga:Zn = 3:2:1)", "defect": "a proton", "series": "Protons in whole cells of amorphous In–Ga–Zn oxides, from film to film", "method": "Plane-wave PAW DFT in our DFT code, at the one k-point (¼, ¼, ¼) and at the film's own fixed lattice. r²SCAN found the structures, with the middle of a smooth cutoff at 330 eV in the searches and then at 540 eV. HSE06, DD-PBE0 and HISS are single points at those structures, at 510 eV. DD-PBE0 has 1/ε∞ = 0.267 of exact exchange, by the film's calculated ε∞, and HISS is a double range-separated hybrid. An even number of electrons was relaxed without spin, and then tested for a lower magnetic state in r²SCAN, but not in the hybrids. \"HSE06, relaxed\" has each structure converged again in HSE06. The search alone was at the k-point (½, ½, ½). A site is named by the metals about its O in the perfect film. The proton was relaxed from three starts on every O, and from more on the lower ones, with no anneal of the film. The hydride was relaxed in holes throughout the cell, and again about the lowest. A minimum or a hop wasn't kept if its atoms that move over 0.5 Å are 20 or more, and form a chain across the cell, and so join their own images. A glass can relax for good when it's disturbed. So at low or limiting minima the defect was undone and the film relaxed, and any gain of over 0.05 eV was added back there, and at each minimum that is nearer to that film than to the first. That test can miss a gain, so a low site may still owe some of its depth to one. It can also find a gain that a form hadn't taken, which puts that form too high. At −1, H was also searched throughout the cell as a hydroxyl beside two electrons that metals trap, mostly by drawing two metals together as the O between them made way. That search was at (¼, ¼, ¼), and passed over any form whose undoing left the glass itself lower. Each such form has its own correction for images. It had no hops, so how fast it arises is unknown. The table's energies are r²SCAN single points at 540 eV on the search's structures. An O's lowest minimum may also be one that the search for hops came upon, and the low sites were searched hardest. The cell's lowest were relaxed again at 540 eV. A linear fit of ours, of the hybrids' energies to interatomic distances, then picked any further minima of charge +1 that a hybrid might put under the lowest, and up to three of those were converged too. One was passed over if it lay in another relaxed film, or if its own or a neighbour's undoing showed a gain in r²SCAN, or by that fit one of over half its depth in a hybrid. No value is the fit's. A formation energy has the Fermi level at the same method's conduction edge, with the atoms at rest, counts O from ½O₂ and H from ½H₂, and has Kumagai and Oba's correction for a charge's images, as the mean over the cell's converged structures at that charge. The level is the Fermi level at which the lowest forms that were found at the two charges tie, wherever they lie in the cell. It's counted from that edge, so one in the gap is negative. Lengths, charges and harmonic wavenumbers are r²SCAN's. In, Ga and Zn count as bonded to O within 2.65, 2.35 and 2.5 Å, and to H within 2.45, 2.2 and 2.25. A bond to O is broken or made if it passes that by 0.15 Å on both sides.", "film's_making": "The film is modelled by 8 cubic, periodic and stoichiometric cells of 174 atoms, with no surface and no hydrogen of their own. A learned potential cooled each from a melt, at 10 K/ps from 1,900 to 700 K, at no pressure. r²SCAN relaxed the cells to zero pressure, though a cube keeps a shear stress of about 1 GPa, and aged them: it put a vacancy (neutral, and +2) or a proton at each O, or a hydride beside each metal atom, relaxed, undid that and relaxed again, and kept any form that was over 0.04 eV lower with no O–O or metal–metal bond. A wider search can still find lower ones. A sputtered or ALD film isn't made so, and its structure may differ.", "known_errors": "In six cells of different compositions, r²SCAN's search for the proton went on with more starts at every O and about 70% more hops, which lowered the lowest site in one, by 0.06 eV. An anneal by a learned potential, of 32 ps at up to 900 K, then led to a deeper site in two, by 0.12 and 0.18 eV (9 and 15% of the long-range barrier), or in all six, by up to 0.5, if changes that span the cell count. None of those cells was of lowered density. Some of a site's depth in a hybrid may be a gain of the film's that r²SCAN lacks. The remaining tests were of defects at single sites in such films. Forms in five compositions were relaxed again in cells eight times as large, in r²SCAN at the lower cutoff and with no new search. Some bare vacancies then gave their electrons to the band, and fell by 0.4 to 1.5 eV (30% of r²SCAN's gap or more), so the small cell can hold forms that a film wouldn't. They were all three neutral ones whose filled level lay within 0.3 eV of the conduction edge, three of 13 from there to 0.7, and seven of nine at +1 within 0.6, but none of 13 deeper forms. With electrons kept at the defect, 39 levels moved by 0.05 eV (root mean square; 4% of that gap), and 81 formation energies by 0.06, but 20 others, in which more than five atoms move over 0.5 Å, by 0.18 (15%). At the same structures, 16 r²SCAN levels differed in VASP by 0.04 eV, and 40 formation energies by 0.07 (root mean squares; 3 and 5% of the gap). From each method's conduction edge, 29 levels lay on average 0.57 eV higher in r²SCAN than in the RPA with G₀W₀'s edge, and 0.40 higher in HSE06 (19 and 14% of G₀W₀'s gap). DD-PBE0's and HISS's differed from the RPA's by 2 and 5% of it (root mean squares), though their gaps are 17% wider. Those tests were made before the hydroxyl was searched at −1. With about twice the starts its energy stayed within 0.05 eV at 17 of 24 sites, fell at six, by up to 0.3 eV (about 25% of r²SCAN's gap), and rose at one, by 0.4. A site then also starts from the whole cell's other minima, which lowered about one in eight, by a median of 0.3 eV and up to 1.2. Others may be missed by as much. In cells eight times as large, 20 forms with two electrons trapped beside one H were relaxed again too. Five of the nine whose filled level lay over r²SCAN's conduction edge or within 0.3 eV of it gave them to the band, but none of 11 deeper ones. With their electrons kept, their levels moved by 0.05 eV (root mean square; 3% of r²SCAN's gap). With the hydroxyl, 13 r²SCAN levels differed in VASP by 0.02 eV (2% of the gap), and 11 lay on average 0.57 eV over the RPA's, HSE06's 0.36 over, DD-PBE0's 0.04 under and HISS's 0.06 over (19, 12, 1 and 2% of G₀W₀'s gap). The correction for images puts its whole charge at the H, which by a model of two point charges lowers its level by about 0.02 eV.", "lab_check": "We found no measured thermodynamic level or formation energy of this defect in an amorphous film, so those and their trends with composition are unchecked. r²SCAN and HSE06 make H a shallow donor in crystalline ZnO, In₂O₃ and β-Ga₂O₃, as H or muonium is observed to be, while DD-PBE0 and HISS put its (+1/−1) level 0.3 eV under β-Ga₂O₃'s conduction edge. In dense amorphous InGaZnO₄ each method makes the lowest H⁺ stabler than the lowest H⁻ up to the conduction edge, in all eight cells, and in HSE06 no neutral atom was stable at any of 58 sites, as measured carriers and muons imply. A hydroxyl beside two trapped electrons, which was searched after that check, is stabler than the cell's lowest H⁺ at the edge in one of them in DD-PBE0 and HISS, and in none in r²SCAN or HSE06. With no bar set, H⁻'s filled level there (at the 50 or so sites where it stood out from the valence band) was on average 27% shallower in HSE06 than a measured state that grows with H but may be OH's, and 3 to 6% deeper in HISS and DD-PBE0. Five of hydrogen's harmonic wavenumbers in crystalline ZnO and In₂O₃ were 5.3% from measured ones in r²SCAN (root mean square, with the stretches' anharmonicity taken out), which just misses our bar of 5%. HSE06's gap of amorphous InGaZnO₄ is 21% under measured ones, and DD-PBE0's and HISS's are 8 to 9% over.", "cell": {"name": "cell 2", "atoms": "In36 Ga24 Zn12 O102", "side_Å": 13.08, "film's_density_g/cm³": 6.15, "defects_per_cm³": "4e+20"}, "table_in_r²SCAN": {"columns": "the O and its metals; and at its lowest minimum, H's distances to that O and to the next in Å, the furthest move of an atom of the film in Å, and the energy. Energies are in eV, over the table's lowest.", "rows": ["72 InGaZn 0.972 2.39 0.7 0.09", "73 In3Ga 0.982 1.95 0.3 1.16", "74 In3Ga 0.973 2.37 1.2 1.28", "75 InGa2 0.998 1.67 0.6 0.73", "76 In3Ga 1.004 1.72 0.5 1.30", "77 In3Ga 0.983 2.08 0.3 1.45", "78 In3Zn 0.983 2.08 1.0 1.14", "79 InGaZn 0.991 1.71 0.7 0.74", "80 InGa2 0.998 1.82 0.2 0.75", "81 In2Ga 0.987 1.73 0.3 0.41", "82 In2Zn 0.984 1.83 0.6 0.29", "83 In2Ga 0.968 2.39 0.2 1.04", "84 In2Ga 1.020 1.57 1.1 0.40", "85 In2Ga 0.969 2.21 0.2 0.62", "86 In3Zn 0.969 2.27 1.2 0.66", "87 In2Ga 1.035 1.49 0.4 0.44", "88 InGa2 0.977 2.24 0.8 1.00", "89 In2Zn 0.973 2.48 0.3 0.85", "91 In3Zn 0.980 1.97 0.7 1.14", "92 In2Ga 1.026 1.56 0.5 0.85", "93 In2Ga 0.988 1.96 0.4 0.72", "94 InGaZn 0.972 2.24 0.6 0.30", "95 In4 0.986 1.76 0.4 0.83", "96 Ga2Zn2 1.009 1.65 1.2 1.09", "97 In2Ga 1.049 1.44 0.4 0.90", "98 In3Zn 1.012 1.54 0.8 0.78", "99 In2GaZn 0.986 1.90 1.4 0.94", "100 In2Ga 1.035 1.49 0.4 0.16", "101 In2GaZn 1.016 1.67 0.9 1.23", "102 InGa2Zn 0.993 1.76 0.9 0.92", "103 InGaZn 0.972 2.23 0.5 0.15", "104 In3Ga 0.984 1.85 0.8 0.90", "105 In2Ga 0.971 2.07 1.1 0.77", "106 In4 0.985 1.89 1.1 0.86", "107 InGa2 0.997 1.66 0.2 0.89", "108 In2GaZn 1.048 1.48 0.4 0.70", "109 In3Ga 0.998 1.67 0.8 0.67", "110 In3Ga 0.975 2.11 0.5 1.37", "111 In3Zn 1.003 1.77 0.6 0.68", "112 InGaZn 0.974 2.21 0.5 0.44", "113 In2Ga2 1.003 1.57 0.3 1.24", "114 In2Zn 0.976 2.02 1.0 0.64", "115 In2GaZn 0.977 1.81 1.1 0.99", "116 In2Zn 0.975 2.23 0.6 0.53", "117 In2Ga 0.987 2.00 0.3 0.92", "118 In3 0.979 1.87 1.3 0.54", "119 In3Zn 0.985 1.67 0.6 1.63", "120 In3 0.969 2.18 1.3 0.55", "121 In3Zn 0.970 2.43 1.0 0.54", "122 InGaZn 0.992 1.76 0.3 0.41", "123 In2GaZn 0.977 1.97 0.5 0.63", "124 InGaZn 0.990 1.94 0.6 1.35", "125 InGa2Zn 1.012 1.58 1.1 1.39", "126 Ga2Zn 0.970 2.28 0.5 0.90", "127 In2GaZn 0.983 1.90 0.8 0.07", "128 In2Zn 0.978 2.29 1.4 0.54", "129 Ga2Zn 1.008 1.57 1.0 0.59", "130 In2Ga2 0.976 1.96 1.0 0.39", "131 In2GaZn 0.979 2.29 0.6 1.15", "132 In3 0.976 2.06 1.4 0.07", "133 In3Zn 1.003 1.69 1.0 0.72", "134 In2GaZn 0.987 1.62 0.5 0.30", "135 In2GaZn 1.007 1.55 1.1 0.71", "136 In2Ga 1.018 1.68 0.8 0.44", "137 In3Ga 1.006 1.62 0.8 0.85", "138 In2GaZn 0.999 1.66 0.6 1.33", "139 In2GaZn 0.980 2.06 0.4 0.84", "140 InGaZn 0.976 2.06 0.3 0.24", "141 InGa2 0.995 1.84 0.5 0.97", "142 In3Ga 1.002 1.60 0.5 1.36", "143 InGaZn 0.974 2.55 0.4 0.40", "144 InGa2 0.978 2.61 0.4 1.56", "145 In2GaZn 0.988 1.91 0.9 0.90", "146 Ga3 0.980 2.19 0.5 1.09", "147 In3Ga 0.986 1.84 1.4 0.66", "148 InGa2Zn 0.983 1.96 0.9 0.35", "149 In2Ga 1.004 1.61 0.2 0.82", "150 In2Ga 1.007 1.67 0.4 0.82", "151 In3Ga 0.977 1.89 0.8 1.00", "152 In2GaZn 1.019 1.58 0.8 1.13", "153 InGa2 0.980 1.92 0.4 0.65", "154 InGa2 0.970 2.14 0.3 0.39", "155 InGaZn 1.002 1.62 0.6 0.00", "156 Ga2Zn 0.988 1.85 0.8 0.62", "157 In3Zn 0.974 2.56 0.9 0.82", "158 InGaZn 1.027 1.51 0.4 0.14", "159 InGa2 1.031 1.54 0.3 0.89", "160 InGa2 0.982 2.13 0.3 1.40", "161 In4 1.038 1.50 1.0 0.44", "162 In2Ga 0.991 1.92 0.3 0.92", "163 In2GaZn 1.001 1.79 0.9 1.35", "164 InGa2 0.983 2.18 0.3 1.50", "165 InGaZn2 1.016 1.61 0.9 0.62", "166 InGa2 0.976 2.01 0.2 1.08", "167 In2Ga2 1.013 1.71 0.7 1.24", "168 In3 0.986 1.93 0.4 0.75", "169 In2Ga 0.971 2.21 0.3 1.34", "170 In2Ga 0.976 2.04 0.5 0.82", "171 Ga2Zn 1.030 1.50 0.5 0.44", "172 In3Zn2 0.993 1.63 0.9 0.94", "173 In4 0.974 1.94 0.7 1.32"], "mean_eV": 0.8, "standard_deviation_eV": 0.38, "mean_by_metals_eV": {"InGaZn": "0.39 at 11 sites", "In3": "0.48 at 4 sites", "In2Zn": "0.57 at 5 sites", "Ga2Zn": "0.63 at 4 sites", "In2Ga": "0.73 at 17 sites", "In4": "0.86 at 4 sites", "In2GaZn": "0.88 at 14 sites", "InGa2Zn": "0.89 at 3 sites", "In3Zn": "0.90 at 9 sites", "In2Ga2": "0.96 at 3 sites", "InGa2": "0.98 at 12 sites", "In3Ga": "1.09 at 11 sites"}}, "O_on_which_no_minimum_was_kept": {"Ga3": 1}, "cell's_gap_eV": {"r²SCAN": 1.1, "HSE06": 2.18, "DD-PBE0": 3.04, "HISS": 3.07, "HSE06, relaxed": 2.29}, "lowest_at_charge_+1": [{"site": "O 155 (InGaZn)", "its_metals_in_the_perfect_film_(and_how_many_O_each_has)": "Ga at 1.86 Å (5 O), Zn at 2.01 Å (5 O), In at 2.13 Å (6 O)", "hydrogen_is": "a hydroxyl", "hydrogen": [{"nearest_O_Å": 1.003, "next_O_Å": 1.62, "between_those_O_Å": 2.62, "nearest_O's_metals": "Ga at 1.97 Å (5 O), Zn at 2.13 Å (5 O), In at 2.28 Å (6 O)", "Bader_charge_e": 0.62}], "H's_wavenumbers_cm⁻¹": [2942, 1157, 1048], "film's_change": {"furthest_move": "O by 0.54 Å", "move_over_0.5_Å": "2 O", "bonds_broken": "1 In–O"}, "atoms_within_3.5_Å_xyz": "H 0.00 0.00 0.00; O -0.55 0.80 0.26; O 0.85 -1.36 -0.22; Ga 0.46 2.43 0.67; In -0.87 0.15 2.42; Zn -2.58 0.71 -0.38; Ga 0.39 -2.41 1.27; In 2.45 -0.43 -1.18; In -0.43 -2.11 -1.75; O -2.31 -1.36 -0.81; O 0.60 -0.47 -2.72; O 1.13 -0.99 2.44; O -1.36 -1.81 2.05; O 0.48 1.70 2.57; O 2.32 2.02 0.86; In 0.49 1.71 -2.73; O 0.32 3.08 -1.17; Zn 2.37 0.60 2.29", "formation_energy_eV": {"r²SCAN": -1.29, "HSE06": -1.1, "DD-PBE0": -0.74, "HISS": -0.7, "HSE06, relaxed": -1.09}, "notes": ["Converging it again in HSE06 moved an atom by 0.5 Å, to the same structure as another site, so the two count once in relaxed HSE06."]}, {"site": "O 155 (InGaZn)", "its_metals_in_the_perfect_film_(and_how_many_O_each_has)": "Ga at 1.86 Å (5 O), Zn at 2.01 Å (5 O), In at 2.13 Å (6 O)", "hydrogen_is": "a hydroxyl", "hydrogen": [{"nearest_O_Å": 1.006, "next_O_Å": 1.61, "between_those_O_Å": 2.61, "nearest_O's_metals": "Ga at 1.95 Å (5 O), Zn at 2.17 Å (5 O), In at 2.25 Å (6 O)", "Bader_charge_e": 0.62}], "H's_wavenumbers_cm⁻¹": [2881, 1172, 1063], "film's_change": {"furthest_move": "O by 0.56 Å", "move_over_0.5_Å": "1 O"}, "atoms_within_3.5_Å_xyz": "H 0.00 0.00 0.00; O -0.55 0.80 0.26; O 0.82 -1.36 -0.24; In -0.91 0.15 2.39; Ga 0.44 2.44 0.65; Zn -2.62 0.69 -0.39; Ga 0.38 -2.42 1.25; In 2.44 -0.46 -1.19; In -0.45 -2.13 -1.77; O -2.33 -1.37 -0.82; O 1.11 -1.00 2.43; O 0.59 -0.48 -2.75; O -1.37 -1.81 1.98; O 0.43 1.67 2.66; O 2.26 2.03 0.93; In 0.47 1.70 -2.73; O 0.29 3.07 -1.17; Zn 2.30 0.62 2.38; O 2.44 1.42 -2.00", "formation_energy_eV": {"r²SCAN": -1.29, "HSE06": -1.14, "DD-PBE0": -0.78, "HISS": -0.79, "HSE06, relaxed": -1.09}}, {"site": "O 127 (In2GaZn)", "its_metals_in_the_perfect_film_(and_how_many_O_each_has)": "Ga at 2.00 Å (6 O), Zn at 2.02 Å (4 O), In at 2.19 Å (5 O), In at 2.35 Å (5 O)", "hydrogen_is": "a hydroxyl", "hydrogen": [{"nearest_O_Å": 0.984, "next_O_Å": 1.9, "between_those_O_Å": 2.82, "nearest_O's_metals": "Ga at 2.05 Å (6 O), In at 2.26 Å (5 O), In at 2.53 Å (5 O)", "Bader_charge_e": 0.6}], "H's_wavenumbers_cm⁻¹": [3391, 970, 934], "film's_change": {"furthest_move": "Zn by 0.83 Å", "move_over_0.5_Å": "1 Zn", "bonds_broken": "1 Zn–O", "bonds_made": "1 Zn–O"}, "atoms_within_3.5_Å_xyz": "H 0.00 0.00 0.00; O 0.25 0.53 0.79; O -1.06 -1.19 -1.03; Ga -1.27 1.92 0.81; In -0.66 -0.83 2.35; Zn 2.54 -0.55 -0.51; O -2.29 0.30 1.46; O -2.04 1.58 -0.93; O 1.52 -1.97 -1.25; Ga 0.19 -1.46 -2.41; O 2.33 1.34 -1.05; In -2.98 -0.34 -0.57; O 0.08 -2.70 1.49; In 1.83 2.50 0.59; In -1.38 -3.02 -0.07; O -0.06 3.32 0.21; O 2.91 -0.95 1.32", "formation_energy_eV": {"r²SCAN": -1.22, "HSE06": -1.13, "DD-PBE0": -0.78, "HISS": -0.91, "HSE06, relaxed": -1.09}}], "lowest_H⁻_at_charge_−1,_from_169_starts": [{"hydrogen_is": "H on metal", "hydrogen": [{"nearest_O_Å": 2.31, "its_metals": "Ga at 1.70 Å (4 O), In at 1.83 Å (5 O)", "Bader_charge_e": -0.45}], "H's_wavenumbers_cm⁻¹": [1763, 999, 615], "film's_change": {"furthest_move": "In by 1.24 Å", "move_over_0.5_Å": "1 In and 1 O", "bonds_broken": "2 In–O", "bonds_made": "3 In–O"}, "atoms_within_3.5_Å_xyz": "H 0.00 0.00 0.00; Ga 1.31 0.88 -0.64; In -1.07 0.26 1.46; O 1.36 -0.73 -1.72; O 0.16 2.43 -1.05; O 2.32 0.78 1.01; O -0.22 2.23 1.66; O -2.80 0.00 0.31; O 0.59 -0.96 2.65; O -1.26 -2.16 1.44; Ga 0.58 -2.63 1.48; Ga 0.05 -0.95 -3.05; Ga 2.34 -0.46 2.35; O 2.52 -2.10 1.21", "formation_energy_eV": {"r²SCAN": 0.71, "HSE06": 0.67, "DD-PBE0": 0.31, "HISS": 0.43, "HSE06, relaxed": 0.63}}, {"hydrogen_is": "H on metal", "hydrogen": [{"nearest_O_Å": 2.467, "its_metals": "Ga at 1.69 Å (4 O), In at 1.93 Å (4 O)", "Bader_charge_e": -0.46}], "H's_wavenumbers_cm⁻¹": [1570, 1017, 676], "film's_change": {"furthest_move": "In by 0.51 Å", "move_over_0.5_Å": "1 In"}, "atoms_within_3.5_Å_xyz": "H 0.00 0.00 0.00; Ga 1.34 0.68 -0.77; In -1.38 0.77 1.10; O 1.35 -0.93 -1.84; O 0.23 2.28 -1.28; O 2.43 0.59 0.82; O 0.05 2.24 1.44; O -2.73 -0.12 -0.10; O 0.78 -1.29 2.53; O -1.15 -2.52 1.16; Ga 0.68 -2.80 1.28; Ga 2.45 -0.69 2.14; Ga 0.11 -1.13 -3.23", "formation_energy_eV": {"r²SCAN": 0.97, "HSE06": 0.9, "DD-PBE0": 0.53, "HISS": 0.58, "HSE06, relaxed": 0.64}, "notes": ["Converging it again in HSE06 moved an atom by 0.8 Å, to another structure, whose energy is the one given."]}], "level_(+1/−1)_with_H⁻_alone_at_−1,_from_the_conduction_edge_eV": {"r²SCAN": 1.0, "HSE06": 0.9, "DD-PBE0": 0.54, "HISS": 0.67, "HSE06, relaxed": 0.86}, "methods_agree_on_its_sign": true, "lowest_hydroxyls_beside_two_trapped_electrons_at_charge_−1,_from_392_starts": [{"hydrogen_is": "a hydroxyl", "hydrogen": [{"nearest_O_Å": 0.971, "next_O_Å": 1.93, "between_those_O_Å": 2.82, "nearest_O's_metals": "Ga at 1.92 Å (5 O), In at 2.13 Å (5 O)", "Bader_charge_e": 0.58}], "trapped_electrons": {"of_the_highest_filled_level": "In with 3 O has 21% (and gains 0.69 e), In with 4 O has 13% (and gains 0.41 e)", "closest_of_those_metals": "In–In at 2.77 Å, against 3.45 in the perfect film"}, "H's_wavenumbers_cm⁻¹": [3586, 1005, 640], "film's_change": {"furthest_move": "O by 3.27 Å", "move_over_0.5_Å": "2 O and 1 In", "bonds_broken": "3 In–O and 2 Zn–O", "bonds_made": "1 In–O, 1 Ga–O and 1 Zn–O"}, "atoms_within_3.5_Å_xyz": "H 0.00 0.00 0.00; O 0.05 0.95 -0.21; O -0.75 -1.47 1.00; In -1.30 1.80 1.19; Ga 1.07 -1.86 1.33; Ga 1.75 1.66 -0.76; O 1.83 0.06 -1.85; O -2.70 0.76 0.06; O 1.15 -0.36 2.58; In -2.56 -1.26 -0.28; Ga 0.46 -0.12 -3.10; O 1.39 -2.88 -0.47; O -0.59 -1.64 -2.80; O 2.77 1.56 0.87; O 3.02 -1.33 1.01; O 0.30 3.14 1.48", "formation_energy_eV": {"r²SCAN": -0.21, "HSE06": -0.43, "DD-PBE0": -0.79, "HISS": -0.68, "HSE06, relaxed": -0.46}, "notes": ["The film doesn't go back once this form is undone, but in r²SCAN stays 0.07 eV over where it began, which could hide a gain of its own."]}], "that_level_with_the_lower_of_H⁻_and_a_hydroxyl_beside_two_trapped_electrons_eV": {"r²SCAN": 0.54, "HSE06": 0.35, "DD-PBE0": 0.0, "HISS": 0.11, "HSE06, relaxed": 0.31}, "methods_agree_on_that_one's_sign": false, "notes": ["The defect was undone at 40 minima of charge +1, and the film gained under 0.05 eV at each."], "run_times": ["rough r²SCAN relaxations of a search, in our DFT code, 184 runs (174 to 175 atoms): 156 to 3,321 s each on 4 vCPUs (AMD EPYC, Intel Xeon).", "r²SCAN single points at the search's sites, with the search for lower states, in our DFT code, 5 runs (175 atoms): 974 to 10,996 s each on 8 vCPUs (AMD EPYC, Intel Xeon).", "r²SCAN relaxation and single point, in our DFT code, 12 runs (174 to 175 atoms): 150 to 572 s each on 8 vCPUs (AMD EPYC, Intel Xeon).", "single points in HSE06, DD-PBE0, HISS, with the search for lower states, in our DFT code, 13 runs (175 atoms): 42 to 65 s each on one H100.", "HSE06 relaxation and single point, in our DFT code, 4 runs (175 atoms): 25 to 32 s each on one H100.", "single points in HSE06, DD-PBE0, HISS, with the search for lower states, in our DFT code (174 atoms): 42 s on one H200.", "HSE06 relaxation and single point, in our DFT code (174 atoms): 20 s on one H200.", "rough r²SCAN relaxations of a search, in our DFT code (174 atoms): 60 s on 8 vCPUs (AMD EPYC).", "single points in r²SCAN, HSE06, DD-PBE0, HISS, with the search for lower states, in our DFT code (174 atoms): 122 s on one H200.", "single points in HSE06, with the search for lower states, in our DFT code (174 atoms): 36 s on one H200.", "single points in HSE06, DD-PBE0, HISS, with the search for lower states, in our DFT code, 13 runs (175 atoms): 696 to 2,762 s each on 16 vCPUs (AMD EPYC, AMD EPYC 9755, Intel Xeon).", "the whole cell's rough r²SCAN force constants, by finite differences, in our DFT code, 15 runs (175 atoms): 7,508 to 23,547 s each on 4 vCPUs (AMD EPYC, Intel Xeon).", "HSE06 relaxation and single point, in our DFT code, 6 runs (175 atoms): 411 to 1,402 s each on 16 vCPUs (AMD EPYC, AMD EPYC 9755, Intel Xeon).", "r²SCAN saddle search and single point, in our DFT code, 16 runs (175 atoms): 199 to 765 s each on 8 vCPUs (AMD EPYC, Intel Xeon).", "HSE06 saddle search and single point, in our DFT code, 6 runs (175 atoms): 651 to 3,318 s each on 16 vCPUs (AMD EPYC, Intel Xeon).", "HSE06 saddle search and single point, in our DFT code, 10 runs (175 atoms): 30 to 42 s each on one H100.", "the whole cell's rough r²SCAN force constants, by finite differences, in our DFT code, 8 runs (175 atoms): 159 to 228 s each on one H100.", "the molecule H₂ in each method, in our DFT code (2 atoms): 179 s on 8 vCPUs (AMD EPYC).", "r²SCAN force constants by finite differences, in our DFT code, 10 runs (175 atoms): 179 to 972 s each on 8 vCPUs (AMD EPYC, Intel Xeon)."]}